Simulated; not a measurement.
{"formula": "BiRu2O6", "space_group": "P-31m", "property": "Bader charges", "method": {"name": "r²SCAN, with Bader's analysis of the density", "program": "our DFT code", "known_error": "In our tests on over 100 crystals, our DFT code's and VASP's mean charges of an element differed by 0.01 e in the median, and by about 0.3 e at most, in perchlorates, where our DFT code's match a calculation with all the electrons."}, "notes": ["A Bader charge is not an oxidation state: in a salt it's usually smaller, and in an alloy it also counts how the atoms share the space.", "Our own script averages the atoms' charges, and gives any maximum of the density on a bond between two like atoms of a non-metal or metalloid to those atoms.", "The values leave out spin–orbit coupling.", "The remaining notes are on the crystal's structure and ground state.", "The ground state's two gaps alone don't show whether spin–orbit coupling has inverted the bands.", "The magnetic orders were compared without spin–orbit coupling, which is strong on Ru, and can change which is lowest.", "r²SCAN can choose the wrong magnetic order, or give one to a crystal that really has none."], "caution": "The crystal's structure or ground state is in some doubt; see the notes after the results.", "values": {"mean_charges_e": {"Bi": 2.11, "Ru": 1.98, "O": -1.01}, "mean_basin_volumes_Å3": {"Bi": 17.6, "Ru": 10.4, "O": 12.8}}, "structure": {"cell": {"a": 5.198, "c": 4.924}, "sites": [["Bi", "1a", 0, 0, 0], ["Ru", "2d", "1/3", "2/3", 0.5], ["O", "6k", 0.3643, 0, 0.2838]], "relaxed_in": "r²SCAN", "starting_structure": "a calculated one from the Alexandria database"}, "ground_state": {"method": "r²SCAN", "program": "our DFT code", "energy_above_hull_meV_per_atom": 28, "magnetic_order": "antiferromagnetic"}, "notes_on_the_results": {"notes": ["The remaining notes are on the crystal's structure and ground state.", "Without a U, the gap in r²SCAN of a compound with moments on an open d shell can be several times too narrow."]}, "run_times": {"this_property": ["Our DFT code, r²SCAN single point with Bader charges (18 atoms, 500 k-points, spin-polarised): 31 s on 16 vCPUs (AMD EPYC)."]}}